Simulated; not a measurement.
{"formula": "Ba3Mg2Au4Ga2", "space_group": "P-3m1", "property": "optical response and colour of a metal", "method": {"name": "r²SCAN", "program": "dft", "known_error": "In our tests on 21 metals, its reflectance near 633 nm missed the measured one by 4 percentage points in the median, but by 19 to 28 in copper, TiN and AuAl₂, and in an earlier test by 38 in VN."}, "notes": ["The spectrum is that of independent particles, without local fields or spin–orbit coupling. The free electrons' damping isn't calculated, but taken as 0.1 eV. The transitions between bands are smeared by 0.1 eV, and their lifetimes, which would smooth peaks and dips, are left out.", "A reflectance is a flat surface's at normal incidence, and the colour is that of its mirror reflection in daylight. They and ε are means over polarisations. The film is free-standing and has that mean ε, and the sunlight is AM1.5G. The sphere is far smaller than the wavelength, and a value for a range is a mean over photon energy. The dip is the lowest clear local minimum from 390 to 750 nm, and its place is only rough.", "r²SCAN puts the filled d bands of Au too high, so any transitions from them begin too low, in a true metal by some tenths of an eV.", "The lowest plasmon is taken as the first energy at which ε₁ rises through zero with an ε₂ under 2, or under 5 if that zero is sharp. The strongest peak of energy loss can lie far higher. Over 8 eV ε₁ often grazes zero, so the plasmon can be many eV wide, and another zero could have counted. Its energy hasn't been tested against measurement."], "caution": "The crystal's structure or ground state is in some doubt; see the notes after the results.", "structure": {"cell": {"a": 4.59, "c": 16.993}, "sites": [["Ba", "1a", 0, 0, 0], ["Ba", "2c", 0, 0, 0.2737], ["Mg", "2d", "1/3", "2/3", 0.443], ["Au", "2d", "1/3", "2/3", 0.1375], ["Au", "2d", "1/3", "2/3", 0.6019], ["Ga", "2d", "1/3", "2/3", 0.8626]], "relaxed_in": "r²SCAN", "starting_structure": "a calculated one from the Alexandria database"}, "values": {"unscreened_plasma_energy_of_free_electrons_eV": 3.6, "least_unscreened_plasma_energy_over_polarisations_eV": 3.1, "polarisation_of_plasmon_and_onset": "across c", "lowest_plasmon_eV": 8.05, "interband_onset_eV": null, "reflectance_percent": {"450 nm": 69, "550 nm": 66, "633 nm": 62, "650 nm": 62}, "permittivity_at_633_nm": {"ε1": -8.4, "ε2": 17}, "dip_in_reflectance": {"wavelength_nm": 690, "reflectance_percent": 61}, "interband_ε2": {"0.5 eV": 57, "0.75 eV": 31, "1 eV": 30, "1.25 eV": 25, "1.5 eV": 23, "2 eV": 16, "3 eV": 3.1, "5 eV": 5.8}, "plasmonic_quality_−ε1/ε2_at_633_nm": 0.51, "colour_CIELAB": {"L*": 85, "a*": -2, "b*": -2, "C*": 4}, "sunlight_absorbed_by_an_opaque_piece_percent": 35, "daylight_through_a_10_nm_film_percent": 31, "width_of_hyperbolic_range_eV": 0.0, "absorption_of_a_small_sphere_in_water_um2_per_um3": {"400 to 700 nm": 35, "700 to 1350 nm": 6.0}, "mean_interband_ε2_from_800_to_2500_nm": 31}, "ground_state": {"method": "r²SCAN", "program": "dft", "energy_above_hull_meV_per_atom": 91, "magnetic_order": "none", "kind_of_order_is_decided_in_this_method": false}, "notes_on_the_results": {"notes": ["The free electrons' plasma energy is 3.60 eV (3.8 across c and 3.1 along c). The plasmon is given for light polarised across c, where the crystal conducts best. That polarisation's ε₁ first rises through zero at 3.79 eV, but with an ε₂ of 3.0 that is too damped to count as a plasmon. With such a loss a zero counts only if its width is under a fifth of its energy, and this one's width is 1.02 eV. The lowest zero that is sharp, or has little loss, is the plasmon at 8.05 eV.", "Up to 8 eV, the mean ε₂ of the transitions between bands has a local peak of 5.8 at 5.0 eV. For light polarised across c, the ε₂ of the transitions between bands is already over 1 at 0.3 eV, the lowest energy that is looked at, so no onset is given. A clear window, in which it stays under 1 just above the plasmon, is looked for only where the plasmon lies under 5 eV.", "At 633 nm, depending on the polarisation, it reflects 64% across c and 58% along c, a contrast of 7 points by the unrounded values.", "Between 0.5 and 5 eV, a small sphere of it in water absorbs with its most prominent peak at 3.32 eV, where its cross-section for each volume is 101 μm² per μm³ and ε is −2.9 + 2.7i for the polarisation that absorbs most. The sphere's plasmon needs ε₁ near −3.5 and a small ε₂.", "From 6.59 eV to 7.20 eV, ε₁ is negative for one polarisation and positive for another, and that is the widest of several such stretches. But to count as hyperbolic it has to be larger in size than ε₂ in both, and no such range is 0.05 eV wide. Within that stretch it comes nearest at 6.98 eV, where ε is −0.96 + 2.1i across c and 1.5 + 3.2i along c.", "The remaining notes are on the crystal's structure and ground state.", "The magnetic order is undecided, since the lowest states are too close to rank with confidence."]}, "run_times": {"this_property": ["r²SCAN single point with independent-particle optics (11 atoms, 225 k-points, 177 bands, k·p interpolation between the k-points): 1.7 min on 4 vCPUs (AMD EPYC)."]}}